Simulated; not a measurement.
{"formula": "Ca3Ce2PuP6", "space_group": "C2/m", "property": "altermagnetism and spin splitting", "method": {"name": "r²SCAN", "program": "dft", "known_error": "Its classing of a given order agreed with a second analysis for all 137 antiferromagnets in our tests, so it is as sure as the calculated order and structure."}, "notes": ["These values belong to the calculated collinear order, which may well not be the real one, and another order would have others.", "The values leave out spin–orbit coupling.", "The remaining notes are on the crystal's structure and ground state.", "r²SCAN leaves the 4f electron of trivalent Ce at the Fermi level, which can make an insulator a metal. A partly filled 4f shell has several states in r²SCAN, and a calculation can end in one that is up to 0.1 eV per atom above the lowest.", "A partly filled 5f shell has several states in r²SCAN, and a calculation can end in one that is up to 0.1 eV per atom above the lowest, with another gap and another ranking of the magnetic orders.", "The moments on plutonium are the spins alone, without the orbital moment, which opposes the spin and is usually as large or larger. The real moments on plutonium, and their order, may be quite different, or they may vanish. With five 5f electrons plutonium's real moment is about 1 μB at most, and with six it is zero, so a larger spin here doesn't mean a larger real moment.", "Spin–orbit coupling, which is left out, splits the 5f bands of plutonium, and may change the band gap markedly.", "r²SCAN can choose the wrong magnetic order, or give one to a crystal that really has none."], "caution": "The crystal's structure or ground state is in some doubt; see the notes after the results.", "values": {"is_altermagnet": false, "largest_spin_moment_within_a_sphere_μB": 4.22}, "structure": {"cell": {"a": 7.139, "b": 12.374, "c": 7.065, "beta": 109.73}, "sites": [["Ca", "2a", 0, 0, 0], ["Ca", "4g", 0, 0.3327, 0], ["Ce", "4h", 0, 0.1669, 0.5], ["Pu", "2d", 0, 0.5, 0.5], ["P", "4i", 0.2477, 0, 0.7303], ["P", "8j", 0.2421, 0.3346, 0.7316]], "relaxed_in": "r²SCAN", "starting_structure": "a calculated one from the Alexandria database"}, "ground_state": {"method": "r²SCAN", "program": "dft", "energy_above_hull_meV_per_atom": 8, "magnetic_order": "antiferromagnetic"}, "notes_on_the_results": {"notes": ["In the calculated order, spins are parallel out to 7.06 Å, and opposed in 2/3 of the Pu–Pu pairs at 7.14 Å and in all at 8.17 Å. The real crystal's pattern can be another.", "It isn't an altermagnet, since a translation takes one spin's atoms to the other's, which makes the two spins' bands the same at every k-point. None of the orders that were searched is one.", "The remaining notes are on the crystal's structure and ground state.", "In r²SCAN, a gap as narrow as this crystal's is often half the real one, or less.", "Its Ce comes out tetravalent, with no moment, which is doubtful in a compound without N, O, F or Cl: in our tests Ce was trivalent in all 30 such compounds that had a gap and a measured structure, though most of their formulas ask for that. So the real crystal, if it exists, may have moments on Ce, and then a narrower gap or none, whatever the method's usual error."]}}